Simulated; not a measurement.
{"formula": "Sr6Si5N2", "space_group": "Pmmn", "property": "relaxed structure and formation energy", "method": {"name": "r²SCAN", "program": "dft", "known_error": "On alloys and other crystals with few anions or none in our tests, it missed measured formation enthalpies by 0.05 eV per atom and volumes by 1.5% on average. Its competing phases and elements may have used any of our builds. Put on one zero, their energies agreed within 0.13 meV per atom in nine of ten, but about one magnetic run in fifty ended in another state."}, "notes": ["A learned potential took the relaxation's first steps, and DFT finished it. No distortion of lower symmetry was looked for, except any that an order of spins or orbitals brings, so the crystal may be unstable against one.", "The hull is built from a list of measured and predicted phases of these elements, in the same method. Most of those were relaxed by a learned potential and then loosely by DFT, which in a few left the potential's cell as it was.", "The states at the Fermi level are averaged over about 0.1 eV.", "A label such as Sr1 counts that element's sites, in the structure's order.", "The formation energy is relative to fcc Sr (ferromagnetic in r²SCAN, unlike the real metal; the moments lower that metal by about 8 meV per Sr atom), diamond Si and N₂ molecules.", "Our list of phases has no other structure of this formula, so none was compared."], "values": {"formation_energy_eV_per_atom": -0.74, "energy_above_hull_meV_per_atom": 47, "cohesive_energy_eV_per_atom": 4.1, "band_gap_eV": 0.0, "states_at_fermi_level_per_eV_per_atom": 0.13, "unenhanced_sommerfeld_coefficient_mJ_per_K2_per_mol_of_atoms": 0.31, "density_g_per_cm3": 3.6, "volume_Å3_per_atom": 24.66, "magnetic_order": "none", "dimensions_of_bonding": 3, "is_polar": false, "nearest_neighbours_Å": {"Si–N": 1.74, "Si–Si": 2.44, "Sr–N": 2.47, "Sr–Si": 3.03}, "neighbours": {"Sr1": "7 Si (1 at 3.15, 4 at 3.22 and 2 at 3.43 Å) and 2 Sr at 3.96 Å", "Sr2": "4 N at 2.77 Å and 4 Si (2 at 3.03 and 2 at 3.61 Å)", "Sr3": "1 N at 2.47 Å and 6 Si (4 at 3.24, 1 at 3.29 and 1 at 3.37 Å)", "Sr4": "2 N at 2.74 Å (93° apart) and 6 Si at 3.23 to 3.56 Å", "Si1": "2 N at 1.74 Å (111° apart) and 7 Sr (2 at 3.03, 1 at 3.15 and 4 at 3.23 Å)", "Si2 and Si3": "2 Si at 2.44 Å (108° apart) and 7 Sr at 3.22 to 3.61 Å", "N": "1 Si at 1.74 Å and 5 Sr (1 at 2.47, 2 at 2.74 and 2 at 2.77 Å) [NSiSr₅ octahedron, uneven bonds, angles 81 to 95°]"}, "shortest_distances_of_other_pairs_Å": {"Sr–Sr": 3.7}, "lowest_mixture_of_other_formulas": [{"formula": "SrSi", "space_group": "Cmcm", "share_of_atoms": 0.462, "formation_energy_eV_per_atom": -0.547, "structure_is_from": "the Materials Project"}, {"formula": "SrSiN2", "space_group": "P2_1/c", "share_of_atoms": 0.308, "formation_energy_eV_per_atom": -1.391, "structure_is_from": "the Materials Project"}, {"formula": "Sr2Si", "space_group": "Pnma", "share_of_atoms": 0.231, "formation_energy_eV_per_atom": -0.463, "structure_is_from": "the Materials Project"}], "energy_above_that_mixture_meV_per_atom": 47}, "structure": {"origin_choice": 2, "cell": {"a": 3.959, "b": 17.862, "c": 9.069}, "sites": [["Sr", "2a", 0.25, 0.25, 0.2506], ["Sr", "2b", 0.25, 0.75, 0.1495], ["Sr", "4e", 0.25, 0.0658, 0.8866], ["Sr", "4e", 0.25, 0.6107, 0.4655], ["Si", "2a", 0.25, 0.25, 0.5982], ["Si", "4e", 0.25, 0.058, 0.2575], ["Si", "4e", 0.25, 0.6172, 0.8491], ["N", "4e", 0.25, 0.1699, 0.7071]], "relaxed_in": "r²SCAN", "before_relaxation": {"source": "a guess, made by putting other elements into another crystal's structure, and relaxing or resizing it with learned potentials", "space_group": "Pmmn", "origin_choice": 2, "cell": {"a": 3.978, "b": 17.81, "c": 9.051}, "sites": [["Sr", "2a", 0.25, 0.25, 0.2454], ["Sr", "2b", 0.25, 0.75, 0.1544], ["Sr", "4e", 0.25, 0.0662, 0.8856], ["Sr", "4e", 0.25, 0.6103, 0.4711], ["Si", "2a", 0.25, 0.25, 0.5937], ["Si", "4e", 0.25, 0.0577, 0.2556], ["Si", "4e", 0.25, 0.6171, 0.8485], ["N", "4e", 0.25, 0.1699, 0.7042]]}}, "notes_on_the_results": {"notes": ["Through its 4 N, Sr2 shares edges with 4 Sr, and corners with 8 Sr (Sr–N–Sr 95 to 170°). Through its 1 N, Sr3 shares corners with 4 Sr (Sr–N–Sr 95°). Through its 2 N, Sr4 shares an edge with 1 Sr, and corners with 6 Sr (Sr–N–Sr 93 to 170°). That count leaves out Si.", "The relaxed crystal is itself among the listed phases, one built by analogy with a form of Sr₆Ge₅N₂.", "No moments survive from a start with parallel spins."]}, "run_times": {"relaxation_and_ground_state": ["The learned potential PET-MAD, first guess at the structure, which DFT may not use (26 atoms): 14 s on 4 vCPUs (Intel Xeon).", "r²SCAN single point, 2 runs (26 atoms): 28 s (48 k-points, light settings) and 30 s (16 k-points, spin-polarised) on 4 vCPUs (AMD EPYC).", "r²SCAN single point, 2 runs (26 atoms): 19 s (48 k-points, spin-polarised, light settings) and 21 s (144 k-points) on 16 vCPUs (AMD EPYC).", "r²SCAN relaxation (26 atoms, 72 k-points, 8 steps): 31 s on 16 vCPUs (AMD EPYC).", "r²SCAN single point with band energies (26 atoms, 80 k-points, bands at 100 k-points): 30 s on 16 vCPUs (AMD EPYC).", "Together these used 32 vCPU-minutes."]}}